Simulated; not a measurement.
{"formula": "Li2Ca2BiSb", "space_group": "P-6m2", "property": "refractive index and optical absorption", "method": {"name": "r²SCAN+rVV10 by independent particles, moved to HSE06's gap, without excitons, local fields, phonons or spin–orbit coupling", "program": "dft", "known_error": "In our tests on 54 crystals with direct gaps over 1.2 eV, it missed the refractive index measured below the gap by 3% on average, while Abbe numbers were about a quarter too high, and absorption near the edge was often only half the measured."}, "notes": ["If p, d or f levels of Bi and Sb form a band edge, spin–orbit coupling mixes them, which can shrink the spread between polarisations.", "The onsets share the error of HSE06's gap. In our tests on 56 compounds of Tl, Pb or Bi, HSE06 without spin–orbit coupling missed the measured gap by 0.5 eV on average, and was usually too wide.", "The remaining notes are on the crystal's structure and ground state.", "Without spin–orbit coupling, the gap in r²SCAN+rVV10 of a compound of Pb, Bi or Po can be far wider than the real one, as it is in PbTe and Bi₂Te₃.", "With spin–orbit coupling a gap in r²SCAN+rVV10 is usually too narrow, so it needn't be nearer the real one than the gap without."], "caution": "Some of these results are doubtful; see the notes after them.", "values": {"refractive_index_at_long_wavelengths": 3.1, "electronic_permittivity": 9.63, "refractive_index_at_589_nm": 3.83, "refractive_index_at_589_nm_by_polarisation": {"across c": 3.75, "along c": 4.0}, "birefringence_at_long_wavelengths": 0.238, "birefringence_at_589_nm": 0.252, "abbe_number": null, "onset_of_direct_absorption_at_1_per_μm_eV": 1.59, "onset_above_band_gap_eV": 0.8, "onset_of_direct_absorption_at_10_per_μm_eV": 2.38, "direct_absorption_at_589_nm_per_μm": 4.1, "efficiency_of_an_ideal_solar_cell_0.5_μm_thick_by_direct_absorption_percent": 11.3}, "structure": {"cell": {"a": 4.721, "c": 7.791}, "sites": [["Li", "1a", 0, 0, 0], ["Li", "1d", "1/3", "2/3", 0.5], ["Ca", "2i", "2/3", "1/3", 0.2471], ["Bi", "1b", 0, 0, 0.5], ["Sb", "1c", "1/3", "2/3", 0]], "relaxed_in": "r²SCAN+rVV10", "starting_structure": "a calculated one from the Open Quantum Materials Database"}, "ground_state": {"method": "r²SCAN+rVV10", "program": "dft", "energy_above_hull_meV_per_atom": 30, "magnetic_order": "none"}, "notes_on_the_results": {"notes": ["Every transition is moved up by 0.33 eV, which makes the least direct gap 1.55 eV, as in HSE06. The band gap in HSE06 is 0.79 eV, and without phonons nothing is absorbed between the two.", "The transition across r²SCAN+rVV10's least direct gap, at Γ, is allowed: its Kane energy 2|p|²/m is 1.82 eV, as a mean over polarisations (0.00 across c and 5.5 along c).", "Some polarisation reaches 1 per μm at 1.56 eV, and at 2.09 eV all of them do, a spread of 0.54 eV. By axis, it is first reached at 2.09 eV across c and 1.56 eV along c.", "Up to 9 eV, the mean ε₂, smoothed by 0.1 eV, has peaks of 28 at 3.1 eV, 12 at 4.7 eV and 2.4 at 8.5 eV.", "Light of 589 nm lies above the direct gap, so the index there is the real part of a complex one, which we haven't tested and which can change fast with the wavelength. The mean index rises by 0.7138 from 656 to 486 nm, for an Abbe number of 4.0, which doesn't count, since the crystal absorbs at or near those wavelengths.", "Sunlight (AM1.5G) offers 55.1 mA/cm² above the band gap of 0.79 eV, of which a film 500 nm thick on a mirror, with no reflection at its front, absorbs 25.2 by direct transitions. With only the radiative loss of a perfect absorber with that gap, a film's efficiency would be 11.3%. With so indirect a gap a real film also absorbs with a phonon's help, as silicon does, and could be far more efficient.", "Spin–orbit coupling, which is left out, narrows the least direct gap by 0.34 eV, and may move the onsets by as much. The absorption at 589 nm could then be much stronger. A solar cell's efficiency could be far from this one."]}, "run_times": {"this_property": ["HSE06 single point (6 atoms, 144 k-points): 13 s on 16 vCPUs (Intel Xeon).", "r²SCAN+rVV10 single point with independent-particle optics (6 atoms, 320 k-points, 66 bands, k·p interpolation between the k-points): 39 s on 4 vCPUs (Intel Xeon).", "r²SCAN+rVV10 single point with independent-particle optics (6 atoms, 320 k-points, 1 k-point for the optics, 20 empty bands): 21 s on 4 vCPUs (Intel Xeon).", "Together these used 7.5 vCPU-minutes."]}}